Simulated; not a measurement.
{"material": "amorphous SiO₂/largely crystalline HfO₂ with an oxide layer of 75% Ta and 25% Nb", "family": "dipole layers between amorphous silica and largely crystalline hafnia", "design": {"dopant": "Ta", "codopant": "Nb", "share": 25}, "added_cations_1e14_per_cm2": {"Nb": 1.81, "Ta": 5.44}, "method": "Learned potentials made this structure. NEP89 quenched the two films, and PET-MAD relaxed them, and then, with every mass set to 25 u, melted the middle of the stack at 5000 K, held it at 3200 K for 4.5 ps, cooled it to 1400 K in 9 ps and then to 100 K, and relaxed it. r²SCAN at 500 eV (PAW, Γ point, dipole correction) then relaxed it for up to 12 steps, towards 0.12 eV/Å. Atoms tagged 0 stayed where the potentials put them, and those tagged 2 moved as one body. The undoped stacks' and crystalline oxides' values were calculated beforehand in the DFT code, with the same PAW files. A threshold shift is the vacuum step of a blank, which is the same stack with a layer of HfO₂, less this stack's.", "check_against_measurements": "This method missed its check: for six elements, differences between mean shifts were 0.32 V off, where 0.25 was allowed and predicting no change gives 0.44. That supports a large change's direction, and not its size. The other quantities are unchecked. No measured shift was compared for Nb.", "limits": "There is no silicon channel, gate metal or fixed charge, and the layer was put at the interface by hand. The potentials have no explicit long-range electrostatics. PET-MAD's energies favour large dipoles more than r²SCAN's do, so it probably exaggerates differences between layers. The slab's free faces can set its gap. The melt's height is fixed by an assumed volume for each oxide, which the added thickness mostly repeats.", "note": "This is one small glass. Its step scatters from glass to glass by 0.6 to 1.2 V, depending on the layer, so only the mean of many is a prediction. A state's shares are as the DFT code divides it among the atoms, and another division would give other shares.", "zero_of_the_shifts": "The blank only adds HfO₂ to HfO₂, which should shift nothing, yet its vacuum step lies 0.26 ± 0.05 V from that of the stack with no layer, for an unknown cause. So the zero of these shifts is unsure by about that much, and those from the blank were mostly more negative than the measured ones. This layer's mean shift is negative from the blank and positive from the stack with no layer, so the calculation doesn't show which way it moves a threshold.", "threshold_shift_of_all_cells_V": {"mean": -0.196, "standard_error": 0.076, "cells": 127, "mean_from_the_stack_with_no_layer": 0.067}, "r2SCAN": {"vacuum_step_hafnia_less_silica_eV": -1.98, "slab_gap_eV": 3.697, "highest_filled_state_shares": {"O": 0.95, "Si": 0.0, "Hf": 0.05, "Ta": 0.0, "Nb": 0.0}, "lowest_empty_state_shares": {"O": 0.33, "Si": 0.0, "Hf": 0.1, "Ta": 0.24, "Nb": 0.32}, "threshold_shift_V": 0.158, "largest_force_left_eV_per_angstrom": 0.155, "dopants": {"Nb": {"effective_coordination_number": 4.65, "oxygen_bond_angstrom": 1.904, "share_of_its_oxygens_on_Si": 0.3, "share_of_its_oxygens_on_Hf": 0.3}, "Ta": {"effective_coordination_number": 4.66, "oxygen_bond_angstrom": 1.91, "share_of_its_oxygens_on_Si": 0.08, "share_of_its_oxygens_on_Hf": 0.56}}, "Si_O_Si_bridges": 45, "oxygens_on_one_Si": 6, "O_O_bonds": 0}, "structure_from_the_learned_potentials": {"cell_angstrom": [10.5, 10.5, 30.0], "elements": "O O Si O O O O O O Si Si Si Si O O Si O Si O O O Si Si O O Si O O Si O O O O Si O Si Si O O Si O O O O O O O O Si O O O Si O O O O Si Si Si Si O Si Si O O O O O Si O O Hf O O Hf O Hf Hf O O O Hf Hf O O Hf O Hf O Hf O O O Hf O Hf O O O O O Hf O O O O O O O O O O O O O O O O Hf O O Hf Hf O O O Hf O O Hf Hf O O O Hf O O Hf Hf O Hf Hf Hf O O Ta O Ta O O Ta Ta O Ta Nb O O O O O Ta O O O O Nb O O O O O", "tags": "1100100101001000111011101110101010011110011010010110010101100001001110102121212121212111222222121111122122221112111121111112112222112222122121221111111111111111111111111111", "positions_angstrom": [[2.911, 4.054, 16.613], [4.364, 8.455, 9.999], [0.344, 5.976, 6.318], [9.718, 9.804, 5.507], [4.456, 2.587, 10.73], [4.152, 6.838, 8.005], [7.251, 0.693, 5.391], [9.223, 4.286, 10.66], [0.529, 8.757, 7.625], [6.907, 9.857, 11.462], [0.458, 9.596, 8.997], [3.5, 6.407, 6.578], [5.638, 5.489, 12.126], [6.832, 5.11, 6.868], [0.654, 3.058, 8.05], [5.507, 4.121, 6.736], [6.849, 10.374, 9.912], [9.386, 8.323, 11.075], [7.789, 5.783, 9.164], [6.113, 8.684, 8.01], [1.24, 2.422, 10.564], [5.419, 3.599, 9.843], [8.39, 5.668, 10.669], [4.323, 5.068, 6.121], [0.091, 8.777, 12.134], [1.595, 9.361, 11.662], [3.551, 9.962, 14.376], [5.189, 3.599, 8.244], [0.303, 2.071, 9.313], [5.562, 2.706, 5.864], [7.27, 5.667, 11.819], [8.28, 10.356, 7.594], [7.442, 0.432, 17.752], [6.818, 10.139, 8.277], [4.544, 0.043, 5.474], [1.367, 1.975, 12.116], [4.183, 2.826, 12.328], [5.459, 9.44, 12.055], [9.586, 9.202, 9.747], [5.759, 1.071, 6.028], [3.595, 9.379, 7.625], [4.78, 6.877, 12.154], [6.932, 3.008, 9.998], [9.48, 6.137, 7.248], [2.586, 2.859, 12.676], [8.721, 3.647, 7.598], [3.735, 7.748, 5.616], [1.621, 9.224, 10.051], [0.486, 8.895, 5.991], [9.297, 1.88, 9.938], [9.567, 6.751, 10.896], [1.92, 6.02, 6.796], [4.563, 8.34, 8.429], [7.639, 0.305, 12.56], [1.916, 9.595, 5.546], [5.266, 5.046, 10.513], [0.292, 7.362, 5.422], [4.382, 8.302, 11.595], [4.448, 0.818, 14.602], [8.717, 0.44, 6.123], [3.476, 9.358, 5.997], [0.119, 4.393, 5.839], [10.071, 3.192, 6.833], [8.346, 2.932, 10.725], [9.642, 1.796, 6.121], [0.574, 0.648, 8.621], [2.88, 8.556, 12.165], [1.695, 0.382, 12.159], [1.424, 9.531, 16.65], [8.234, 5.179, 7.735], [7.856, 8.539, 11.485], [5.866, 0.78, 7.624], [6.632, 5.84, 23.082], [8.34, 1.972, 15.315], [4.884, 6.953, 22.792], [6.045, 4.722, 18.664], [6.631, 4.467, 24.555], [1.558, 4.399, 20.538], [1.385, 3.176, 24.183], [0.471, 5.858, 16.383], [3.134, 4.467, 24.553], [7.164, 5.861, 17.074], [8.384, 8.426, 24.178], [0.217, 8.759, 18.158], [1.386, 9.682, 22.596], [1.863, 1.794, 18.264], [1.471, 1.142, 20.175], [8.156, 5.046, 19.206], [3.132, 5.84, 23.08], [3.133, 9.717, 24.554], [10.134, 0.593, 23.078], [10.133, 4.47, 24.555], [3.134, 2.026, 24.609], [6.634, 7.276, 24.607], [3.921, 7.866, 18.361], [1.385, 4.431, 22.599], [5.979, 9.812, 16.944], [10.131, 0.528, 21.014], [3.574, 1.65, 15.716], [4.726, 1.575, 13.217], [0.077, 2.967, 20.507], [8.382, 4.431, 22.6], [8.384, 3.176, 24.182], [6.387, 3.468, 20.36], [10.134, 2.028, 24.607], [3.133, 7.276, 24.605], [4.884, 1.705, 22.792], [10.134, 7.279, 24.606], [2.847, 2.918, 20.597], [3.877, 8.312, 20.37], [9.581, 8.526, 16.337], [8.382, 9.681, 22.594], [4.39, 3.507, 18.73], [10.386, 8.063, 20.402], [1.919, 7.366, 18.633], [9.415, 3.562, 17.307], [8.383, 6.956, 22.791], [2.638, 6.069, 20.974], [6.422, 0.42, 20.861], [4.775, 2.06, 20.298], [6.665, 6.745, 20.895], [3.276, 0.62, 21.016], [8.483, 0.199, 19.911], [6.633, 0.59, 23.082], [5.824, 0.494, 15.355], [9.977, 5.481, 20.998], [10.133, 9.719, 24.548], [1.385, 8.426, 24.179], [4.883, 9.678, 22.598], [1.385, 1.708, 22.792], [8.683, 6.958, 20.194], [8.689, 3.679, 20.59], [4.884, 4.429, 22.597], [6.634, 2.026, 24.608], [6.634, 9.717, 24.554], [4.884, 8.424, 24.181], [6.085, 5.912, 13.986], [8.383, 1.707, 22.791], [3.133, 0.59, 23.083], [1.833, 8.051, 20.762], [1.383, 6.956, 22.79], [5.849, 8.703, 20.744], [10.133, 5.842, 23.083], [4.884, 3.175, 24.18], [3.108, 7.068, 16.323], [8.769, 5.502, 15.316], [9.122, 5.419, 17.152], [1.643, 9.714, 19.524], [7.209, 6.676, 15.127], [9.797, 10.416, 18.479], [1.247, 8.043, 14.415], [2.636, 8.777, 15.536], [9.927, 8.615, 14.569], [4.931, 4.159, 12.819], [3.432, 2.316, 17.472], [8.792, 1.492, 13.549], [0.021, 2.153, 13.01], [9.475, 6.992, 18.308], [5.713, 8.784, 18.75], [6.584, 3.243, 17.292], [8.083, 2.742, 12.321], [8.044, 2.184, 17.237], [7.856, 8.806, 20.039], [4.008, 9.334, 16.923], [6.457, 8.22, 15.926], [4.605, 6.056, 18.356], [2.066, 5.585, 17.207], [8.371, 2.173, 19.253], [4.62, 1.112, 18.468], [9.743, 10.407, 14.19], [8.425, 7.681, 13.968], [1.236, 4.789, 18.646]]}, "structure_after_r2SCAN": {"cell_angstrom": [10.5, 10.5, 30.0], "elements": "O O Si O O O O O O Si Si Si Si O O Si O Si O O O Si Si O O Si O O Si O O O O Si O Si Si O O Si O O O O O O O O Si O O O Si O O O O Si Si Si Si O Si Si O O O O O Si O O Hf O O Hf O Hf Hf O O O Hf Hf O O Hf O Hf O Hf O O O Hf O Hf O O O O O Hf O O O O O O O O O O O O O O O O Hf O O Hf Hf O O O Hf O O Hf Hf O O O Hf O O Hf Hf O Hf Hf Hf O O Ta O Ta O O Ta Ta O Ta Nb O O O O O Ta O O O O Nb O O O O O", "tags": "1100100101001000111011101110101010011110011010010110010101100001001110102121212121212111222222121111122122221112111121111112112222112222122121221111111111111111111111111111", "positions_angstrom": [[3.511, 4.178, 16.699], [4.442, 8.452, 10.004], [0.344, 5.976, 6.318], [9.718, 9.804, 5.507], [4.572, 2.656, 10.752], [4.152, 6.838, 8.005], [7.251, 0.693, 5.391], [9.339, 4.341, 10.549], [0.529, 8.757, 7.625], [7.018, 9.94, 11.464], [0.458, 9.596, 8.997], [3.5, 6.407, 6.578], [5.775, 5.539, 12.039], [6.832, 5.11, 6.868], [0.654, 3.058, 8.05], [5.507, 4.121, 6.736], [6.915, 10.351, 9.894], [9.468, 8.366, 11.136], [7.809, 5.826, 9.149], [6.113, 8.684, 8.01], [1.357, 2.412, 10.545], [5.51, 3.638, 9.826], [8.495, 5.709, 10.611], [4.323, 5.068, 6.121], [0.249, 8.756, 12.143], [1.738, 9.337, 11.606], [3.842, 10.255, 14.345], [5.189, 3.599, 8.244], [0.363, 2.075, 9.325], [5.562, 2.706, 5.864], [7.4, 5.68, 11.785], [8.28, 10.356, 7.594], [7.964, 0.397, 17.565], [6.818, 10.139, 8.277], [4.544, 0.043, 5.474], [1.526, 1.941, 12.088], [4.34, 2.91, 12.348], [5.556, 9.544, 12.042], [9.615, 9.265, 9.815], [5.759, 1.071, 6.028], [3.595, 9.379, 7.625], [5.045, 6.976, 12.202], [7.029, 3.066, 10.018], [9.48, 6.137, 7.248], [2.753, 2.784, 12.699], [8.721, 3.647, 7.598], [3.735, 7.748, 5.616], [1.666, 9.183, 10.002], [0.486, 8.895, 5.991], [9.383, 1.898, 10.009], [9.64, 6.815, 10.838], [1.92, 6.02, 6.796], [4.563, 8.34, 8.429], [7.727, 0.525, 12.408], [1.916, 9.595, 5.546], [5.366, 5.113, 10.456], [0.292, 7.362, 5.422], [4.541, 8.356, 11.593], [4.953, 0.928, 14.581], [8.717, 0.44, 6.123], [3.476, 9.358, 5.997], [0.119, 4.393, 5.839], [10.071, 3.192, 6.833], [8.452, 3.0, 10.745], [9.642, 1.796, 6.121], [0.574, 0.648, 8.621], [3.026, 8.552, 12.141], [1.85, 0.354, 12.09], [2.027, 9.617, 16.715], [8.234, 5.179, 7.735], [7.979, 8.631, 11.654], [5.866, 0.78, 7.624], [7.207, 5.702, 23.022], [8.587, 2.102, 15.289], [5.458, 6.815, 22.732], [6.644, 4.934, 18.806], [7.206, 4.329, 24.495], [2.044, 4.365, 20.435], [1.959, 3.038, 24.123], [0.961, 5.804, 16.213], [3.709, 4.329, 24.493], [7.776, 5.866, 17.141], [8.958, 8.288, 24.118], [0.766, 8.716, 18.095], [1.96, 9.543, 22.536], [2.516, 1.847, 18.259], [2.066, 1.103, 20.125], [8.845, 4.925, 19.135], [3.707, 5.702, 23.02], [3.707, 9.579, 24.494], [10.708, 0.455, 23.018], [10.708, 4.331, 24.495], [3.708, 1.888, 24.549], [7.208, 7.138, 24.547], [4.441, 7.948, 18.199], [1.959, 4.293, 22.539], [6.638, 9.713, 16.685], [10.734, 0.41, 20.974], [4.405, 1.797, 15.861], [5.096, 1.793, 13.242], [0.642, 2.858, 20.441], [8.956, 4.293, 22.54], [8.958, 3.038, 24.122], [7.047, 3.458, 20.444], [10.708, 1.89, 24.547], [3.707, 7.138, 24.545], [5.458, 1.566, 22.732], [10.708, 7.141, 24.546], [3.361, 2.896, 20.612], [4.444, 8.232, 20.255], [10.171, 8.563, 16.265], [8.956, 9.543, 22.534], [4.956, 3.73, 18.917], [10.976, 7.968, 20.331], [2.471, 7.311, 18.565], [9.998, 3.394, 17.306], [8.957, 6.817, 22.731], [3.196, 5.976, 20.907], [7.036, 0.258, 20.856], [5.324, 2.201, 20.402], [7.185, 6.506, 20.568], [3.846, 0.574, 20.981], [9.068, 0.086, 19.939], [7.207, 0.452, 23.022], [6.363, 0.343, 15.068], [10.568, 5.389, 20.963], [10.707, 9.581, 24.488], [1.959, 8.288, 24.119], [5.457, 9.54, 22.538], [1.959, 1.57, 22.732], [9.298, 6.849, 20.066], [9.229, 3.55, 20.534], [5.459, 4.291, 22.537], [7.209, 1.888, 24.548], [7.208, 9.579, 24.494], [5.458, 8.286, 24.121], [6.428, 5.832, 14.089], [8.958, 1.569, 22.731], [3.707, 0.452, 23.023], [2.419, 7.995, 20.709], [1.957, 6.818, 22.73], [6.401, 8.683, 20.565], [10.707, 5.703, 23.023], [5.459, 3.037, 24.12], [3.48, 7.166, 16.226], [9.185, 5.118, 15.332], [9.737, 5.255, 17.115], [2.223, 9.656, 19.47], [7.733, 6.431, 15.114], [10.302, 10.317, 18.46], [1.638, 8.309, 14.342], [3.078, 8.914, 15.441], [10.263, 8.621, 14.462], [4.964, 4.326, 12.788], [4.108, 2.478, 17.584], [8.921, 1.562, 13.523], [0.187, 2.09, 12.996], [10.053, 6.938, 18.206], [6.233, 8.902, 18.61], [7.082, 3.305, 17.465], [8.277, 2.926, 12.364], [8.485, 2.192, 17.243], [8.408, 8.671, 19.965], [4.663, 9.318, 16.677], [7.223, 8.13, 15.793], [5.232, 6.21, 18.175], [2.528, 5.659, 17.153], [8.87, 2.016, 19.269], [5.221, 1.292, 18.628], [9.661, 10.341, 14.11], [9.026, 7.327, 13.938], [1.594, 4.851, 18.565]]}, "run_times": ["melt and quench of 2 cells with the learned potential PET-MAD, 64 runs (172 atoms): 3,466 to 6,627 s each on 4 vCPUs (AMD EPYC, Intel Xeon).", "r²SCAN relaxation, 128 runs (172 atoms): 137 to 808 s each on 16 vCPUs (AMD EPYC, Intel Xeon).", "HSE06 single point, 4 runs (172 atoms): 474 to 618 s each on 16 vCPUs (AMD EPYC)."]}